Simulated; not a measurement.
{"formula": "BiSe2", "space_group": "C2/m", "property": "Seebeck coefficient against doping and temperature", "of": {"carriers": "holes"}, "method": {"name": "Boltzmann equation at a constant relaxation time, on HSE06's bands with spin–orbit coupling, as our own script fitted them to its levels and r²SCAN's", "program": "The DFT code and BoltzTraP2 26.3.1", "known_error": "In our tests on 16 doped crystals with gaps under 1 eV in r²SCAN, it missed 66 measured coefficients by 20 μV/K in the median, and nine in ten by under 70. Our checks add no k-points between the lines that a note describes, so a value can occasionally be off by several times what they show, above all where many bands cross near an edge, as in a supercell."}, "notes": ["Each mass is that of one parabolic band with as many holes and the same conductivity or Seebeck coefficient. Those are of the holes alone, and count the undoped crystal's own among them.", "The values without an axis are for grains of all orientations side by side. In so low a symmetry the axes are the conductivity's principal ones, which are found anew at each doping and temperature.", "While one sign of carrier conducts, the coefficient depends on how the relaxation time changes with energy, and not on its length. The second set of values has scattering in proportion to the density of states, which in doped crystals missed measurements by more, nearly always falling short, and sometimes had the wrong sign.", "Doping only moves the Fermi level in the static crystal's bands, which is crude at 10²¹ per cm³. Phonon drag and polarons are left out, and whether the crystal can be so doped or so heated isn't calculated.", "The remaining notes are on the crystal's structure and ground state.", "The ground state's two gaps alone don't show whether spin–orbit coupling has inverted the bands.", "Without spin–orbit coupling, the gap in r²SCAN+rVV10 of a compound of Pb, Bi or Po can be far wider than the real one, as it is in PbTe and Bi₂Te₃.", "With spin–orbit coupling a gap in r²SCAN+rVV10 is usually too narrow, unless the bands are inverted, so it needn't be nearer the real one than the gap without."], "caution": "Some of these results are doubtful; see the notes after them.", "values": {"net_doping_per_cm3": [1e+18, 1e+19, 1e+20, 1e+21], "seebeck_coefficient_microvolt_per_K": {"300 K": [432, 242, 99, 45], "600 K": [551, 357, 185, 81], "900 K": [315, 429, 251, 110]}, "seebeck_coefficient_with_scattering_by_density_of_states_microvolt_per_K": {"300 K": [367, 177, 44, -16], "600 K": [460, 270, 97, -7], "900 K": [21, 317, 149, 16]}, "seebeck_coefficient_by_axis_microvolt_per_K": {"best conducting": {"300 K": [427, 237, 107, 49], "600 K": [562, 367, 193, 85], "900 K": [223, 441, 258, 112]}, "second": {"300 K": [440, 250, 94, 33], "600 K": [541, 348, 175, 70], "900 K": [452, 414, 240, 104]}, "third": {"300 K": [407, 214, 56, 92], "600 K": [530, 342, 194, 124], "900 K": [10, 438, 287, 145]}}, "conductivity_over_relaxation_time_1e18_per_ohm_m_s": {"300 K": [0.1, 0.98, 8.2, 50], "600 K": [0.081, 0.79, 7.1, 45], "900 K": [0.12, 0.63, 5.8, 40]}, "conductivity_over_relaxation_time_by_axis_1e18_per_ohm_m_s": {"best conducting": {"300 K": [0.15, 1.5, 12, 80], "600 K": [0.12, 1.2, 11, 74], "900 K": [0.17, 0.97, 9.1, 66]}, "second": {"300 K": [0.14, 1.4, 12, 61], "600 K": [0.11, 1.1, 9.7, 54], "900 K": [0.16, 0.85, 7.7, 48]}, "third": {"300 K": [0.014, 0.13, 0.76, 7.6], "600 K": [0.009, 0.087, 0.69, 6.9], "900 K": [0.019, 0.072, 0.66, 6.2]}}, "undoped_seebeck_coefficient_microvolt_per_K": {"600 K": -16, "900 K": 21}, "undoped_seebeck_coefficient_with_scattering_by_density_of_states_microvolt_per_K": {"600 K": -380, "900 K": -211}, "undoped_seebeck_coefficient_by_axis_microvolt_per_K": {"best conducting": {"600 K": -154, "900 K": -88}, "second": {"600 K": 298, "900 K": 243}, "third": {"600 K": -407, "900 K": -303}}, "undoped_conductivity_over_relaxation_time_1e18_per_ohm_m_s": {"600 K": 0.005, "900 K": 0.097}, "undoped_conductivity_over_relaxation_time_by_axis_1e18_per_ohm_m_s": {"best conducting": {"600 K": 0.0086, "900 K": 0.16}, "second": {"600 K": 0.0052, "900 K": 0.11}, "third": {"600 K": 0.0011, "900 K": 0.022}}, "undoped_carriers_of_each_sign_per_cm3": {"600 K": 2.9e+16, "900 K": 7.6e+17}, "fermi_level_below_the_valence_band_top_eV": {"300 K": [-0.06, 0.0, 0.1, 0.31], "600 K": [-0.2, -0.07, 0.07, 0.29], "900 K": [-0.34, -0.18, 0.01, 0.26]}, "conductivity_mass_in_electron_masses": {"300 K": [0.28, 0.29, 0.34, 0.57], "600 K": [0.35, 0.35, 0.4, 0.63], "900 K": [0.45, 0.45, 0.48, 0.7]}, "seebeck_mass_in_electron_masses": {"300 K": [0.62, 0.64, 0.77, 1.5], "600 K": [0.79, 0.8, 0.91, 1.4], "900 K": [0.99, 0.99, 1.1, 1.4]}, "highest_power_factor_over_relaxation_time_1e10_W_per_m_K2_s": {"300 K": 11, "600 K": 31, "900 K": 52}, "doping_at_that_power_factor_per_cm3": {"300 K": 7e+20, "600 K": 6e+20, "900 K": 6e+20}, "seebeck_coefficient_at_that_power_factor_microvolt_per_K": {"300 K": 53, "600 K": 100, "900 K": 139}, "with_a_coefficient_of_at_least_100_microvolt_per_K": {"highest_power_factor_over_relaxation_time_1e10_W_per_m_K2_s": {"300 K": 8.1}, "doping_at_that_power_factor_per_cm3": {"300 K": 9e+19}, "seebeck_coefficient_at_that_power_factor_microvolt_per_K": {"300 K": 106}}, "gap_of_these_bands_eV": 0.7}, "structure": {"cell": {"a": 16.75, "b": 4.163, "c": 12.066, "beta": 127.47}, "sites": [["Bi", "4i", 0.1102, 0, 0.394], ["Bi", "4i", 0.1987, 0, 0.0944], ["Se", "4i", 0.1552, 0, 0.8367], ["Se", "4i", 0.2895, 0, 0.6558], ["Se", "4i", 0.4152, 0, 0.4567], ["Se", "4i", 0.4636, 0, 0.0592]], "relaxed_in": "r²SCAN+rVV10", "starting_structure": "a calculated one from the Materials Project"}, "ground_state": {"method": "r²SCAN+rVV10", "program": "dft", "energy_above_hull_meV_per_atom": 15, "magnetic_order": "none"}, "notes_on_the_results": {"notes": ["The bands are r²SCAN's, corrected by a fit to HSE06's own levels at 41 k-points. Near the edges the fit misses a point that is left out of it by about 4 meV, on average.", "The bands have a gap of 0.70 eV. HSE06 was made self-consistent on a thin k-mesh, which can widen a narrow gap by about 0.05 eV.", "Within 0.3 eV of their top, the valence bands have maxima at a point near k = (0.99, 0.26, −0.5) (2 valleys), at Γ (one valley, 0.20 eV lower) and at a point near k = (0.99, 0.24, −0.53) (2 valleys, 0.21 eV lower). Here k is in the reciprocal axes of the conventional cell. Valleys with a barrier of under 15 meV between them count as one. Where two bands cross, the interpolation can make the crossing look like a valley.", "The sums count the calculated bands' states within 1.2 eV of the band edges, with BoltzTraP2's limit on the Fermi function's argument (fd._FD_XMAX) set to 60. For the second set, our script finds the mean squared velocity at each energy in bins of 0.005 meV, on up to eight randomly shifted k-meshes.", "BoltzTraP2 interpolated the bands from 839 k-points that symmetry leaves distinct, and misses further points near the edges by about 1 meV. The crystal's lattice planes lie up to 9.6 Å apart, so each k-point near a band edge was put on a line of 12 across the zone, at right angles to those planes. As a check, the sums were repeated with lines of half as many, and with a Fourier series that is smoother from one line to the next, each time with other random shifts. That changes the given tables of Seebeck coefficients and conductivities by 2% or less, with a coefficient's size taken as at least 86 μV/K and at most 500.", "The undoped crystal's own electrons and holes change the coefficient by 10 μV/K or more up to 10¹⁸ per cm³ at 900 K, and the second set's often at heavier doping and lower temperature too. Those values hang on the gap, and on giving electrons and holes the same relaxation time.", "The undoped values hang on the gap, and the coefficient above all on the assumption that electrons and holes have the same relaxation time. At 900 K the two sets disagree even in its sign, so the bands alone don't settle it. At 600 K they hold only for a perfect crystal, since a real one's defects can outnumber so few carriers. At 300 K so few carriers cross the gap that they aren't given.", "The highest power factor is sought among the dopings of 10¹⁷ to 10²¹ per cm³ that give the coefficient the carriers' own sign, and leave the Fermi level within 0.5 eV of the gap. At 300 K its coefficient is under 100 μV/K in size, so the carriers' own conduction of heat would leave a poor thermoelectric."]}, "run_times": {"this_property": ["r²SCAN single point, 2 runs (12 atoms): 12 s (36 k-points) and 25 s (120 k-points) on 4 vCPUs (AMD EPYC).", "r²SCAN single point with band energies (12 atoms, 36 k-points, bands at 74 k-points): 11 s on 16 vCPUs (AMD EPYC).", "r²SCAN single point with band energies, 4 runs (12 atoms, 36 k-points): from 16 s (bands at 15 k-points) to 22 s (bands at 45 k-points) on 4 vCPUs (AMD EPYC), summing to 72 s.", "r²SCAN+SOC single point with band energies, 16 runs (12 atoms, 36 k-points): from 9 s (bands at 8 k-points) to 1.8 min (bands at 72 k-points) on 16 vCPUs, summing to 13 min.", "Gaussian-process model of a hybrid's correction to the bands, 3 runs: 1 to 2 s each on 4 vCPUs (AMD EPYC), summing to 5 s.", "HSE06+SOC single point with band energies, 5 runs (12 atoms, 24 k-points, bands at 6 k-points, light settings): 1.8 to 2.3 min each on 32 vCPUs (AMD EPYC), summing to 10 min.", "BoltzTraP2, band interpolation and Boltzmann transport, 3 runs (12 atoms, 9 bands): from 23 s (839 irreducible k-points) to 41 s (689 irreducible k-points) on 4 vCPUs (Intel Xeon), summing to 1.7 min.", "BoltzTraP2, band interpolation and search for valleys (12 atoms, 9 bands, 413 irreducible k-points): 11 s on 4 vCPUs (Intel Xeon).", "Together these used 9.2 vCPU-hours."]}}